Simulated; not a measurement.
{"film": "amorphous In–Zn oxide (In:Zn = 1:2)", "defect": "one added H", "method": "Plane-wave PAW DFT in VASP 6.6.1, with the potentials In_d, Ga_d_GW, Zn, O and H, at 450 eV, in a periodic amorphous cell of about 72 metal atoms, made self-consistent at the one k-point (¼, ¼, ¼). Each run begins with a rough one in PBEsol, which in a charged cell gives a BRMIX warning, as it starts from neutral atoms. Every run is a single point at a structure that r²SCAN relaxed in our DFT code, in a cell that a learned potential had quenched. A defect's structure is a minimum from a search about one site. It needn't be the lowest there, nor its charge the stable one. The cell has one defect for about 100 O, and a uniform background cancels any charge. Its O are matched to the perfect film's by the least movement, which also names any vacant site, and a distance from the defect is from the nearest of that site and its H. r²SCAN and LAK are meta-GGAs, and HSE06 is a screened hybrid. A shift is a core electron's binding energy, as XPS sees it, less its element's mean in the perfect cell. An initial-state shift has no hole, and is that of the depth of r²SCAN's 1s level, for the metals too. A shift with the hole comes from the cost in total energy of taking an electron from one atom's O 1s, In 3d, Ga 2p or Zn 2p shell and out of the cell, while the valence electrons relax, without spin, and the atoms and the other core electrons are held. That cost less the 1s level's depth is set against its mean over eight O, or two atoms of that metal, drawn at random from the perfect cell, and the difference is added to the initial-state shift. A defect's cell is aligned with the perfect one on the levels of the half of the atoms that lie furthest from the defect. The atoms described are any hydroxyl's O, the nearest metal to any H on metal and, where electrons are trapped, the nearby metal or pair of metals whose spheres gain most s electrons in r²SCAN. Beside an H, those must also match the metals that hold the electrons in our DFT code. If that leaves no O or no metal, the most changed one is added, which is that within 4 Å whose 1s level the defect moves most, up or down. In, Ga and Zn count as bonded to O within 2.65, 2.35 and 2.5 Å, and to H within 2.45, 2.2 and 2.25, and H to O within 1.3.", "film's_making": "The film is modelled by 7 cubic, periodic and stoichiometric cells of 156 atoms, with no surface and no hydrogen of their own. A learned potential cooled each from a melt, at 10 K/ps from 1,900 to 700 K, at no pressure. 1 more of this film's cells was dropped for beginning to crystallise. r²SCAN relaxed the cells to zero pressure, though a cube keeps a shear stress of about 1 GPa, and aged them: it put a vacancy (neutral, and +2) or a proton at each O, or a hydride beside each metal atom, relaxed, undid that and relaxed again, and kept any form that was over 0.04 eV lower with no O–O or metal–metal bond. A wider search can still find lower ones. A sputtered or ALD film isn't made so, and its structure may differ.", "known_errors": "An initial-state shift can have the wrong sign beside a defect: in our first 450 or so defects, r²SCAN's hole added 0.4 to 1.0 eV at a hydroxyl, and took 0.3 to 1.0 eV from a metal with trapped electrons, 0.2 ± 0.1 from a hydride's metal and 0.1 ± 0.2 from an O beside a vacancy. Beside a charged defect that was alone, with no free carriers, the shifts would be roughly 0.2 eV higher for each positive charge and lower for each negative one, which can be 100% of them, and that isn't added. The few drawn atoms leave the zero of the shifts with a hole unsure by about 0.04 eV, or 8% of a shift of 0.5 eV. In five defects' cells, a cutoff of 600 eV or four k-points moved r²SCAN's shifts by at most 0.01 eV, or 2% of their mean size. Between gases, such shifts were within about 5% of those of PySCF with all electrons, though each metal had only two or three gases. No larger cell was tried, and no second code has repeated a film.", "lab_check": "Against hydroxyls' measured O 1s shifts in eight crystalline hydroxides and oxyhydroxides, r²SCAN's were 14% (0.16 eV) off on average, mostly too small, which passes our bar of 25%. LAK's and HSE06's were 12% off. In amorphous InGaZnO₄, ZnGa₂O₄ and ZnAl₂O₄, seven separations of O 1s from a metal's line, less the same in that metal's own oxide, were 92% (0.23 eV) off in r²SCAN, which misses that bar, though the sources themselves scatter by 0.1 to 0.3 eV. The shifts of metal–metal bonds in GaSe and InSe had the right sign and were 33% too small, but are too few for a test. No shift at a vacancy or a hydride was checked.", "series": "XPS shifts: added H atoms in amorphous In–Zn oxide (In:Zn = 1:2)", "cell": {"name": "cell 3, site 138", "atoms_with_no_defect": "In24 Zn48 O84", "side_Å": 12.44, "film's_density_g/cm³": 6.17}, "charge": "−1", "hydrogen_is": "a hydroxyl", "atoms_within_4_Å_of_the_defect_or_described_below,_by_their_numbers_in_this_cell,_xyz_in_Å": "H 156: 0.00 0.00 0.00; O 125: -0.29 0.78 -0.52; O 81: 0.49 -1.55 0.77; Zn 61: -1.42 -0.90 1.43; Zn 67: 2.13 -0.67 0.15; Zn 49: 0.52 2.57 -0.18; In 3: 0.31 0.51 -2.65; O 82: 2.26 0.16 -1.68; In 2: -2.63 0.83 -0.77; O 84: 0.04 -1.65 -2.37; O 96: -2.30 0.88 1.55; O 138: -2.63 -1.24 -0.16; Zn 27: 0.72 -2.81 -0.80; O 115: -0.01 0.63 3.15; Zn 35: -1.78 -2.19 -1.67; O 152: 2.79 0.14 1.76; Zn 45: -1.14 2.17 2.47; O 130: -1.78 1.12 -2.78; O 72: 0.27 2.99 -2.07; Zn 29: 0.55 -2.65 2.44; O 91: -0.20 3.46 1.33; O 137: 2.47 2.84 0.10; Zn 62: 1.73 -0.24 3.34; O 101: -1.29 -2.03 3.02; O 151: -1.02 -3.72 -0.65; Zn 38: 3.16 1.86 -1.43; In 5: -3.68 3.15 0.53", "about_this_form": ["In r²SCAN this form's highest filled level lies over the conduction edge or within 0.3 eV of it, so in a larger cell the band may take its electrons.", "Its H is bonded as at charge +1, and metals nearby trap the two further electrons. Except in Ga-rich films with no In, such forms nearly always lie over their site's form at +1 in HSE06, even with the Fermi level at the conduction edge."], "atoms": [{"line": "O 1s of atom 125", "is": "a hydroxyl's O", "neighbours_(and_how_many_O_each_metal_has)": "Zn at 1.99 Å (4 O), In at 2.23 Å (6 O), In at 2.35 Å (5 O); H at 0.980 Å", "from_the_defect_Å": 0.98, "in_the_perfect_film": "Zn at 1.95 Å (4 O), In at 2.17 Å (5 O), Zn at 2.19 Å (5 O), In at 2.25 Å (6 O)", "moved_from_there_Å": 0.18, "initial-state_shift_in_r²SCAN_eV": 0.9, "of_which_the_change_from_the_perfect_film_eV": 1.07, "shift_with_the_hole_eV": {"r²SCAN": 1.51, "LAK": 1.66, "HSE06": 1.51}}, {"line": "In 3d of atom 5", "is": "a metal with a share of the trapped electrons", "neighbours": "O at 2.11, 2.15, 2.26 and 2.31 Å; nearest metal In at 2.86 Å", "from_the_defect_Å": 4.88, "in_the_perfect_film": "O at 2.07, 2.08, 2.10, 2.17 and 2.19 Å; nearest metal Zn at 3.03 Å", "moved_from_there_Å": 0.43, "s_electrons_gained_in_r²SCAN": 0.13, "initial-state_shift_in_r²SCAN_eV": 0.25, "of_which_the_change_from_the_perfect_film_eV": 0.39, "shift_with_the_hole_eV": {"r²SCAN": -0.57, "LAK": -0.65, "HSE06": -0.69}}, {"line": "In 3d of atom 2", "is": "a metal with a share of the trapped electrons", "neighbours": "O at 2.15, 2.16, 2.21, 2.34 and 2.35 Å; nearest metal In at 2.86 Å", "from_the_defect_Å": 2.86, "in_the_perfect_film": "O at 2.11, 2.14, 2.14, 2.17 and 2.17 Å; nearest metal Zn at 3.00 Å", "moved_from_there_Å": 0.18, "s_electrons_gained_in_r²SCAN": 0.06, "initial-state_shift_in_r²SCAN_eV": 0.33, "of_which_the_change_from_the_perfect_film_eV": 0.19, "shift_with_the_hole_eV": {"r²SCAN": -0.4, "LAK": -0.46, "HSE06": -0.51}}], "other_atoms_within_4_Å": {"columns": "the atom (and its neighbours), its distance from the defect in Å, its initial-state shift in r²SCAN, and the change in that from the perfect film, in eV", "rows": ["O 81 (Zn4) 1.80 0.36 0.54", "Zn 61 (4 O, was 5 O) 2.20 0.26 0.43", "Zn 67 (4 O) 2.24 0.36 0.35", "Zn 49 (4 O) 2.63 0.03 0.18", "In 3 (6 O) 2.71 0.40 0.14", "O 82 (InZn3) 2.83 0.46 0.06", "O 84 (InZn3) 2.89 0.14 0.11", "O 96 (InZn3, was In2Zn2) 2.90 -0.04 -0.62", "O 138 (In2Zn2) 2.91 0.16 0.07", "Zn 27 (4 O) 3.01 0.33 0.25", "O 115 (Zn4, was Zn5) 3.21 -0.43 -0.42", "Zn 35 (4 O) 3.27 -0.03 -0.04", "O 152 (InZn3) 3.30 0.08 0.12", "Zn 45 (4 O, was 5 O) 3.47 -0.17 -0.25", "O 130 (In3Zn) 3.49 -0.12 -0.11", "O 72 (In2Zn2) 3.64 -0.01 -0.02", "Zn 29 (4 O) 3.64 0.04 0.30", "O 91 (Zn4) 3.71 0.07 0.10", "O 137 (Zn4) 3.76 0.41 0.08", "Zn 62 (4 O) 3.77 -0.18 -0.34", "O 101 (InZn3) 3.86 0.29 0.41", "O 151 (Zn4) 3.91 -0.08 0.12", "Zn 38 (4 O) 3.93 -0.04 0.13"]}, "initial-state_shifts_in_r²SCAN_of_the_cell's_83_O_other_than_a_hydroxyl's": {"mean_change_from_the_perfect_film_of_the_13_within_4_Å_eV": 0.03, "greatest_eV": {"here": 0.64, "at_the_same_sites_in_the_perfect_film": 0.63}, "number_over_+0.8_eV": {"here": 0, "at_the_same_sites_in_the_perfect_film": 0}}, "rough_addition_to_the_shifts_beside_the_defect_if_it_were_alone,_with_no_background_or_free_carriers,_as_a_point_charge_in_the_film's_calculated_static_permittivity_eV": -0.2, "mean_seconds_for_one_hole_on_16_vCPUs,_with_the_last_two_starting_from_r²SCAN's_orbitals": {"the start in PBEsol": 207, "r²SCAN": 370, "LAK": 350, "HSE06": 1901}, "run_times": ["r²SCAN ground state, with core levels and field gradients, in VASP, 2 runs (156 to 157 atoms): 388 to 632 s each on 16 vCPUs (AMD EPYC).", "single points with a core hole in r²SCAN, then LAK, then HSE06, in VASP, 3 runs (157 atoms): 2,370 to 3,119 s each on 16 vCPUs (AMD EPYC, Intel Xeon).", "LAK ground state, with core levels and field gradients, in VASP (157 atoms): 503 s on 16 vCPUs (Intel Xeon).", "HSE06 ground state, with core levels and field gradients, in VASP (157 atoms): 2,420 s on 16 vCPUs (Intel Xeon)."]}